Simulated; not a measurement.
{"formula": "Nb4AlC3", "space_group": "P6_3/mmc", "property": "cell", "units": {"volume": "Å³ per atom", "a": "Å", "c": "Å"}, "notes": ["A calculated cell leaves out zero-point and thermal expansion, unless its method names them.", "The starting structure is a calculated one from the Materials Project, with 16 atoms in the primitive cell.", "A method without structure_from relaxed the crystal itself. Its time sums all of its runs on this crystal, with any search of magnetic orders. A method with structure_from starts from that ground state, whose runs its time leaves out, and so does one with relaxed_again_from, which then relaxes the crystal by its own method. Runs on elements and free atoms, which many crystals share, are mostly left out too. Machines differ, so like runs' times can differ severalfold. K-points are counted before symmetry."], "calculated": {"the local density approximation": [{"method": "LDA", "program": "our DFT code", "values": {"volume": 12.51, "a": 3.106, "c": 23.965}, "vCPU_hours": 0.13, "longest_run": "Our DFT code, LDA single point with band energies (16 atoms, 338 k-points, bands at 116 k-points): 14 s on 16 vCPUs (AMD EPYC)"}], "GGAs": [{"method": "AM05", "program": "VASP 6.6.1", "values": {"volume": 12.68, "a": 3.114, "c": 24.145}}, {"method": "BLYP", "program": "our DFT code", "values": {"volume": 13.49, "a": 3.192, "c": 24.47}, "vCPU_hours": 0.2, "longest_run": "Our DFT code, BLYP relaxation (16 atoms, 288 k-points, 6 steps): 24 s on 16 vCPUs (AMD EPYC)"}, {"method": "PBE", "program": "our DFT code", "values": {"volume": 13.04, "a": 3.148, "c": 24.308}, "vCPU_hours": 0.12, "longest_run": "Our DFT code, PBE single point (16 atoms, 512 k-points): 11 s on 4 vCPUs (AMD EPYC)"}, {"method": "PBEsol", "program": "our DFT code", "values": {"volume": 12.72, "a": 3.121, "c": 24.132}, "vCPU_hours": 0.1, "longest_run": "Our DFT code, PBEsol single point (16 atoms, 512 k-points): 11 s on 4 vCPUs (AMD EPYC)"}, {"method": "revPBE", "program": "our DFT code", "values": {"volume": 13.17, "a": 3.157, "c": 24.402}, "vCPU_hours": 0.14, "longest_run": "Our DFT code, revPBE single point with band energies (16 atoms, 294 k-points, bands at 116 k-points): 14 s on 16 vCPUs (AMD EPYC)"}, {"method": "RPBE", "program": "our DFT code", "values": {"volume": 13.21, "a": 3.161, "c": 24.435}, "vCPU_hours": 0.12, "longest_run": "Our DFT code, RPBE single point (16 atoms, 242 k-points, spin-polarised, light settings): 11 s on 4 vCPUs (AMD EPYC)"}], "GGAs with dispersion forces": [{"method": "BEEF-vdW", "program": "VASP 6.6.1", "values": {"volume": 13.04, "a": 3.147, "c": 24.338}}, {"method": "optB86b-vdW", "program": "VASP 6.6.1", "values": {"volume": 12.92, "a": 3.137, "c": 24.241}}, {"method": "optB88-vdW", "program": "VASP 6.6.1", "values": {"volume": 13.07, "a": 3.153, "c": 24.283}}, {"method": "PBE+D3", "program": "our DFT code", "values": {"volume": 12.68, "a": 3.12, "c": 24.059}, "vCPU_hours": 0.12, "longest_run": "Our DFT code, PBE+D3 single point (16 atoms, 512 k-points): 12 s on 4 vCPUs (AMD EPYC)"}, {"method": "rev-vdW-DF2", "program": "VASP 6.6.1", "values": {"volume": 12.92, "a": 3.138, "c": 24.241}}, {"method": "revPBE+D3", "program": "our DFT code", "values": {"volume": 12.48, "a": 3.104, "c": 23.932}, "vCPU_hours": 0.19, "longest_run": "Our DFT code, revPBE+D3 single point with band energies (16 atoms, 338 k-points, bands at 116 k-points): 25 s on 16 vCPUs (Intel Xeon)"}, {"method": "rVV10", "program": "VASP 6.6.1", "values": {"volume": 13.26, "a": 3.168, "c": 24.412}}, {"method": "vdW-DF-cx", "program": "VASP 6.6.1", "values": {"volume": 12.82, "a": 3.128, "c": 24.194}}, {"method": "vdW-DF2", "program": "VASP 6.6.1", "values": {"volume": 13.71, "a": 3.21, "c": 24.594}}, {"method": "vdW-DF3-opt2", "program": "VASP 6.6.1", "values": {"volume": 12.89, "a": 3.136, "c": 24.211}}], "meta-GGAs": [{"method": "LAK", "program": "VASP 6.6.1", "values": {"volume": 13.25, "a": 3.162, "c": 24.477}}, {"method": "MS2", "program": "VASP 6.6.1", "values": {"volume": 12.86, "a": 3.133, "c": 24.208}}, {"method": "OFR2", "program": "VASP 6.6.1", "values": {"volume": 12.9, "a": 3.138, "c": 24.206}}, {"method": "revTPSS", "program": "VASP 6.6.1", "values": {"volume": 12.86, "a": 3.131, "c": 24.235}}, {"method": "r²SCAN", "program": "our DFT code", "values": {"volume": 12.97, "a": 3.142, "c": 24.278}, "vCPU_hours": 0.13, "longest_run": "Our DFT code, r²SCAN relaxation (16 atoms, 288 k-points, 5 steps): 24 s on 4 vCPUs (Intel Xeon 6975P-C)"}, {"method": "r²SCAN", "program": "VASP 6.6.1", "values": {"volume": 12.98, "a": 3.141, "c": 24.3}}, {"method": "r²SCAN+D3", "program": "our DFT code", "values": {"volume": 12.81, "a": 3.13, "c": 24.163}, "vCPU_hours": 0.24, "longest_run": "Our DFT code, r²SCAN+D3 single point with band energies (16 atoms, 338 k-points, bands at 116 k-points): 32 s on 16 vCPUs (Intel Xeon)"}, {"method": "r²SCAN+D4", "program": "our DFT code", "values": {"volume": 12.89, "a": 3.136, "c": 24.222}, "vCPU_hours": 0.13, "longest_run": "Our DFT code, r²SCAN+D4 single point (16 atoms, 512 k-points): 16 s on 4 vCPUs (AMD EPYC)"}, {"method": "r²SCAN+rVV10", "program": "our DFT code", "values": {"volume": 12.91, "a": 3.137, "c": 24.238}, "vCPU_hours": 0.19, "longest_run": "Our DFT code, r²SCAN+rVV10 single point (16 atoms, 242 k-points, spin-polarised, light settings): 14 s on 16 vCPUs (AMD EPYC)"}, {"method": "SCAN", "program": "VASP 6.6.1", "values": {"volume": 12.91, "a": 3.136, "c": 24.241}}], "hybrid functionals": [{"method": "B3LYP", "program": "our DFT code", "values": {"volume": 13.15, "a": 3.164, "c": 24.273}, "vCPU_hours": 2.0, "longest_run": "Our DFT code, B3LYP relaxation (16 atoms, 64 k-points, 6 steps): 4.4 min on 16 vCPUs (AMD EPYC)"}, {"method": "HSE06", "program": "our DFT code", "values": {"volume": 12.76, "a": 3.127, "c": 24.116}, "vCPU_hours": 1.7, "longest_run": "Our DFT code, HSE06 relaxation (16 atoms, 64 k-points, 6 steps): 1.7 min on 16 vCPUs (AMD EPYC)"}, {"method": "HSE06+D3", "program": "our DFT code", "values": {"volume": 12.32, "a": 3.094, "c": 23.79}, "vCPU_hours": 1.6, "longest_run": "Our DFT code, HSE06+D3 relaxation (16 atoms, 64 k-points, 7 steps): 2.5 min on 16 vCPUs (AMD EPYC)"}, {"method": "HSEsol", "program": "our DFT code", "values": {"volume": 12.58, "a": 3.111, "c": 24.005}, "vCPU_hours": 1.5, "longest_run": "Our DFT code, HSEsol single point (16 atoms, 64 k-points, spin-polarised): 2.1 min on 16 vCPUs (AMD EPYC)"}, {"method": "PBE0", "program": "our DFT code", "values": {"volume": 12.76, "a": 3.126, "c": 24.116}, "vCPU_hours": 1.7, "longest_run": "Our DFT code, PBE0 single point (16 atoms, 64 k-points, spin-polarised): 2.5 min on 16 vCPUs (AMD EPYC)"}, {"method": "r²SCAN0", "program": "our DFT code", "values": {"volume": 12.75, "a": 3.126, "c": 24.109}, "vCPU_hours": 1.9, "longest_run": "Our DFT code, r²SCAN0 relaxation (16 atoms, 64 k-points, 7 steps): 2.8 min on 16 vCPUs (AMD EPYC)"}, {"method": "r²SCANh", "program": "our DFT code", "values": {"volume": 12.88, "a": 3.137, "c": 24.181}, "vCPU_hours": 1.2, "longest_run": "Our DFT code, r²SCANh relaxation (16 atoms, 64 k-points, 5 steps): 1.8 min on 16 vCPUs (AMD EPYC)"}]}}